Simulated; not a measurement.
{"formula": "Sc2Nb4Sn3C3", "space_group": "C2/c", "property": "relaxed structure and formation energy", "method": {"name": "r²SCAN", "program": "dft", "known_error": "On alloys and other crystals with few anions or none in our tests, it missed measured formation enthalpies by 0.05 eV per atom and volumes by 1.5% on average. Its competing phases and elements may have used any of our builds. Put on one zero, their energies agreed within 0.13 meV per atom in nine of ten, but about one magnetic run in fifty ended in another state."}, "notes": ["A learned potential took the relaxation's first steps, and DFT finished it. No distortion of lower symmetry was looked for, except any that an order of spins or orbitals brings, so the crystal may be unstable against one.", "The values with spin–orbit coupling rest on a further run, with no atom moved. All the others leave it out.", "The hull is built from a list of measured and predicted phases of these elements, in the same method. Most of those were relaxed by a learned potential and then loosely by DFT, which in a few left the potential's cell as it was.", "In our tests the cohesive energies of 22 transition metals missed by 0.4 eV per atom on average, and a compound carries its elements' errors in proportion.", "The states at the Fermi level are averaged over about 0.1 eV.", "A label such as Nb1 counts that element's sites, in the structure's order.", "Our list of phases has no other structure of this formula, so none was compared.", "r²SCAN puts grey tin, the reference for Sn, about 0.1 eV per atom too far below white tin, the metal (against the real difference in Mehl et al., arXiv:2010.07168). So a metal's formation energy can be about 0.1 eV too high for each Sn atom, as our fit to measured intermetallics also finds, with a wide scatter. That changes its energy above the hull only where elemental Sn is a competing phase."], "structure": {"cell": {"a": 9.761, "b": 5.639, "c": 14.609, "beta": 103}, "sites": [["Sc", "8f", 0.0495, 0.0802, 0.9095], ["Nb", "8f", 0.1099, 0.4089, 0.0807], ["Nb", "8f", 0.2269, 0.4197, 0.4192], ["Sn", "4e", 0, 0.5671, 0.25], ["Sn", "8f", 0.1754, 0.0909, 0.2517], ["C", "4c", 0.25, 0.25, 0], ["C", "8f", 0.0859, 0.2568, 0.5001]], "relaxed_in": "r²SCAN", "before_relaxation": {"source": "a calculated one from the Open Quantum Materials Database", "space_group": "C2/c", "cell": {"a": 9.779, "b": 5.652, "c": 14.706, "beta": 102.96}, "sites": [["Sc", "8f", 0.05, 0.0807, 0.9103], ["Nb", "8f", 0.1102, 0.4095, 0.0813], ["Nb", "8f", 0.2263, 0.4195, 0.4187], ["Sn", "4e", 0, 0.5703, 0.25], ["Sn", "8f", 0.1736, 0.0889, 0.2516], ["C", "4c", 0.25, 0.25, 0], ["C", "8f", 0.0857, 0.2563, 0.5]]}}, "values": {"formation_energy_eV_per_atom": -0.632, "energy_above_hull_meV_per_atom": 4, "cohesive_energy_eV_per_atom": 6.17, "band_gap_eV": 0.0, "states_at_fermi_level_per_eV_per_atom": 0.44, "unenhanced_sommerfeld_coefficient_mJ_per_K2_per_mol_of_atoms": 1.04, "density_g_per_cm3": 7.24, "volume_Å3_per_atom": 16.32, "magnetic_order": "none", "formation_energy_with_spin_orbit_eV_per_atom": -0.632, "band_gap_with_spin_orbit_eV": 0.0, "states_at_fermi_level_with_spin_orbit_per_eV_per_atom": 0.44, "dimensions_of_bonding": 3, "is_polar": false, "nearest_neighbours_Å": {"Nb–C": 2.18, "Sc–C": 2.29, "Sc–Sn": 2.99}, "neighbours": {"Sc": "3 C (1 at 2.29, 1 at 2.30 and 1 at 2.31 Å), 3 Sn (1 at 2.99, 1 at 3.00 and 1 at 3.02 Å), 8 Nb at 3.06 to 3.30 Å and 1 Sc at 3.15 Å", "Nb1 and Nb2": "3 C at 2.18 to 2.21 Å, 5 Nb at 2.99 to 3.29 Å, 3 Sn at 3.02 to 3.04 Å and 4 Sc at 3.06 to 3.30 Å", "Sn1 and Sn2": "2 Sc at 2.99 to 3.02 Å, 4 Nb at 3.02 to 3.04 Å and 6 Sn at 3.18 to 3.41 Å [anticuboctahedron]", "C1 and C2": "4 Nb at 2.18 to 2.21 Å and 2 Sc at 2.29 to 2.31 Å [CNb₄Sc₂ octahedron, angles 86 to 97°]"}, "lowest_mixture_of_other_formulas": [{"formula": "Nb6C5", "space_group": "P3_112", "share_of_atoms": 0.458, "formation_energy_eV_per_atom": -0.702, "structure_is_by_analogy": true}, {"formula": "ScSn", "space_group": "I4_1/amd", "share_of_atoms": 0.25, "formation_energy_eV_per_atom": -0.695, "structure_is_by_analogy": true}, {"formula": "Nb2SnC", "space_group": "P6_3/mmc", "share_of_atoms": 0.167, "formation_energy_eV_per_atom": -0.486, "structure_is_from": "the Materials Project"}, {"formula": "ScSn2", "space_group": "I4_1/amd", "share_of_atoms": 0.125, "formation_energy_eV_per_atom": -0.473, "structure_is_from": "the Materials Project"}], "energy_above_that_mixture_meV_per_atom": 4}, "notes_on_the_results": {"notes": ["Through its 3 C, Sc shares edges with 1 Sc and 2 Nb, and corners with 1 Sc (Sc–C–Sc 180°) and 8 Nb. Through its 3 C, each Nb shares edges with 1 Sc and 2 Nb, and corners with 4 Sc and 5 Nb (Nb–C–Nb 93 to 180°). That count leaves out Sn.", "The formation energy is relative to hcp Sc (ferromagnetic in r²SCAN, unlike the real metal; the moments lower that metal by about 40 meV per Sc atom), bcc Nb, grey Sn and graphite.", "The relaxed crystal is itself among the listed phases, one from OQMD.", "No lower state came from starting with parallel or opposed spins."]}, "run_times": {"relaxation_and_ground_state": ["The learned potential PET-MAD, first guess at the structure, which DFT may not use (24 atoms): 18 s on 4 vCPUs (Intel Xeon).", "r²SCAN single point (24 atoms, 24 k-points, spin-polarised): 35 s on 4 vCPUs (Intel Xeon).", "r²SCAN single point, 12 runs: from 11 s to 59 s (both of those: 24 atoms, 100 k-points, spin-polarised, light settings) on 16 vCPUs, summing to 5.3 min.", "r²SCAN relaxation (24 atoms, 96 k-points, 7 steps): 20 s on 16 vCPUs (AMD EPYC).", "r²SCAN single point with band energies (24 atoms, 120 k-points, bands at 164 k-points): 33 s on 16 vCPUs (AMD EPYC).", "r²SCAN single point with density of states (24 atoms, 50 k-points, 400-point k-mesh for the density of states): 17 s on 16 vCPUs (AMD EPYC).", "r²SCAN+SOC single point with density of states (24 atoms, 50 k-points, 400-point k-mesh for the density of states): 55 s on 16 vCPUs (AMD EPYC).", "Together these used 2.0 vCPU-hours."]}}